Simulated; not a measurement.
{"formula": "Sc9In2Al", "space_group": "P4/mmm", "property": "magnetic moments under pressure", "method": {"name": "r²SCAN, from cells of slightly less and more volume with the shape and atoms relaxed, at 0 K", "program": "dft", "known_error": "In our tests of r²SCAN on three strongly magnetic metals, the net moment's fall with pressure was within 12% of the measured one in two of them, but three times too small in YFe₂, and in 29 crystals whose d ln m/d ln V was 1 or more, another meta-GGA found no magnetic order in half, and typically differed by a factor of two in the rest."}, "notes": ["The remaining notes are on the crystal's structure and ground state.", "r²SCAN can give a metal moments that are too large, or that the real one lacks, and can choose the wrong order."], "values": {"log_moment_slope_with_log_volume": 0.28, "hydrostatic_bulk_modulus_GPa": 65.7}, "structure": {"cell": {"a": 4.498, "c": 13.493}, "sites": [["Sc", "1a", 0, 0, 0], ["Sc", "2e", 0, 0.5, 0.5], ["Sc", "2g", 0, 0, 0.3319], ["Sc", "4i", 0, 0.5, 0.1623], ["In", "2h", 0.5, 0.5, 0.3317], ["Al", "1c", 0.5, 0.5, 0]], "relaxed_in": "r²SCAN", "starting_structure": "a calculated one from the Alexandria database"}, "ground_state": {"method": "r²SCAN", "program": "dft", "energy_above_hull_meV_per_atom": 24, "magnetic_order": "ferromagnetic"}, "notes_on_the_results": {"notes": ["With 2% less and more volume (steps of 0.02 in ln V), and the shape and atoms relaxed, in the same magnetic order, the pressure changes by +1.36 and −1.27 GPa, which is a bulk modulus of 65.7 GPa. Each 1% of volume changes a by 0.33% and c by 0.33%.", "The integral of the spin density's size, which is 0.51 μB per atom, changes by −0.58% when squeezed and by +0.52% when stretched, so d ln m/d ln V is 0.28. The net moment changes by −0.017 and +0.013 μB per formula unit."]}, "run_times": {"this_property": ["r²SCAN relaxation in a fixed cell, 5 runs (12 atoms, 324 k-points, spin-polarised): from 15 s (1 step) to 29 s (3 steps) on 16 vCPUs (AMD EPYC), summing to 1.9 min."]}}